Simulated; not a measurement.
{"material": "amorphous SiO₂/largely crystalline HfO₂ with an oxide layer of Ra, at 3.6×10¹⁴ cations/cm²", "family": "thinner and thicker dipole layers between amorphous silica and largely crystalline hafnia", "design": {"dopant": "Ra", "codopant": null, "share": 50, "cations": 4}, "added_cations_1e14_per_cm2": {"Ra": 3.63}, "method": "Learned potentials made this structure. NEP89 quenched the two films, and PET-MAD relaxed them, and then, with every mass set to 25 u, melted the middle of the stack at 5000 K, held it at 3200 K for 4.5 ps, cooled it to 1400 K in 9 ps and then to 100 K, and relaxed it. r²SCAN at 500 eV (PAW, Γ point, dipole correction) then relaxed it for up to 12 steps, towards 0.12 eV/Å. Atoms tagged 0 stayed where the potentials put them, and those tagged 2 moved as one body. The undoped stacks' and crystalline oxides' values were calculated beforehand in the DFT code, with the same PAW files. A threshold shift is the vacuum step of a blank, which is the same stack with a layer of HfO₂, less this stack's. The blank's layer has as many cations as this one. What HSE06 adds to the blank is taken from a blank with eight. No cell was tested for whether bonds still join the silica to the hafnia.", "check_against_measurements": "At this dose the method failed its check. With La, Al and Y, mean shifts from the blank were 0.165 V off, where predicting no shift gives 0.166, though the three came out in the measured order. From the stack with no layer, which wasn't the check's zero, they were 0.05 V off. The measured values were interpolated or scaled from other doses, and the other elements and quantities are unchecked at this one. No measured shift was compared for Ra.", "limits": "There is no silicon channel, gate metal or fixed charge, and the layer was put at the interface by hand. The potentials have no explicit long-range electrostatics. PET-MAD's energies favour large dipoles more than r²SCAN's do, so it probably exaggerates differences between layers. The slab's free faces can set its gap. The melt's height is fixed by an assumed volume for each oxide, which the added thickness mostly repeats.", "note": "This is one small glass. Its step scatters from glass to glass by 0.6 to 1.2 V, depending on the layer, so only the mean of many is a prediction. A state's shares are as the DFT code divides it among the atoms, and another division would give other shares.", "zero_of_the_shifts": "The blank only adds HfO₂ to HfO₂, which should shift nothing, yet its vacuum step lies 0.21 ± 0.05 V from that of the stack with no layer, for an unknown cause. So the zero of these shifts is unsure by about that much, and those from the blank were mostly more negative than the measured ones.", "threshold_shift_of_all_cells_V": {"mean": -0.875, "standard_error": 0.082, "cells": 128, "mean_from_the_stack_with_no_layer": -0.662}, "r2SCAN": {"vacuum_step_hafnia_less_silica_eV": -0.876, "slab_gap_eV": 3.664, "highest_filled_state_shares": {"O": 0.95, "Si": 0.0, "Hf": 0.05, "Ra": 0.0}, "lowest_empty_state_shares": {"O": 0.43, "Si": 0.0, "Hf": 0.56, "Ra": 0.01}, "threshold_shift_V": -0.495, "largest_force_left_eV_per_angstrom": 0.096, "dopants": {"Ra": {"effective_coordination_number": 6.53, "oxygen_bond_angstrom": 2.844, "share_of_its_oxygens_on_Si": 0.33, "share_of_its_oxygens_on_Hf": 0.76}}, "Si_O_Si_bridges": 47, "oxygens_on_one_Si": 3, "O_O_bonds": 0}, "structure_from_the_learned_potentials": {"cell_angstrom": [10.5, 10.5, 28.0], "elements": "O O O O O O O O O Si O O Si Si O Si Si Si O O O O O O O Si O O O O O Si O O O O O O O O O O Si Si Si O Si O O O Si O O O Si Si O O Si Si Si O Si O Si Si O O Si O Si Si O Hf O O O O O O O Hf Hf O O O Hf Hf O Hf O O O Hf Hf O Hf O O O Hf O O O O O O Hf O O O O Hf O O Hf O Hf Hf O O O O Hf O Hf O O O O O Hf O Hf Hf O Hf Hf O Hf O Hf O O Ra Ra O Ra O Ra O O", "tags": "10010001001010111010110111011000110111100011001000000010111011111011000022212112122111212112221111111212121121222111112212211211122222122122212211111111", "positions_angstrom": [[2.299, 2.542, 10.427], [7.977, 2.748, 6.803], [0.426, 9.484, 7.385], [0.006, 6.222, 11.859], [2.584, 2.646, 5.675], [4.185, 0.449, 6.136], [9.515, 9.741, 5.198], [1.61, 5.863, 9.79], [2.039, 4.202, 7.702], [7.746, 1.691, 7.998], [0.019, 9.703, 12.144], [6.371, 1.012, 7.542], [2.48, 1.263, 9.452], [0.568, 9.525, 5.759], [5.773, 4.142, 12.778], [5.287, 5.009, 9.624], [1.55, 5.906, 11.394], [9.56, 9.828, 8.173], [6.265, 10.134, 10.242], [1.297, 8.131, 5.261], [8.616, 6.205, 9.986], [3.995, 0.655, 9.632], [8.597, 4.931, 5.561], [8.578, 8.077, 11.829], [7.513, 1.971, 9.603], [2.186, 2.851, 12.262], [0.085, 3.268, 6.173], [5.99, 6.439, 13.83], [5.678, 5.992, 10.929], [8.351, 9.051, 7.417], [9.152, 0.88, 8.003], [5.559, 10.349, 6.794], [3.808, 2.459, 12.501], [7.923, 5.618, 12.37], [2.138, 6.81, 7.437], [1.445, 0.14, 10.092], [9.533, 9.312, 9.697], [6.212, 1.773, 11.861], [1.192, 1.496, 12.406], [9.245, 4.48, 8.145], [2.243, 1.184, 7.828], [7.773, 6.522, 7.512], [8.966, 6.524, 11.506], [3.482, 8.436, 11.912], [9.147, 3.828, 6.637], [1.614, 5.299, 5.378], [5.144, 2.985, 11.796], [8.038, 7.598, 5.176], [1.598, 0.23, 5.426], [6.657, 4.666, 8.772], [1.607, 3.85, 6.183], [4.051, 5.562, 8.695], [10.165, 6.702, 6.541], [6.602, 9.758, 5.655], [7.048, 0.934, 10.766], [1.216, 6.734, 6.102], [4.619, 8.405, 13.008], [4.004, 8.905, 18.533], [4.835, 9.773, 9.546], [2.69, 1.112, 6.258], [6.267, 5.677, 12.439], [2.016, 4.498, 11.994], [9.192, 9.457, 11.247], [4.07, 8.618, 10.392], [1.341, 0.056, 11.704], [8.066, 5.465, 8.693], [4.902, 3.599, 10.332], [8.299, 0.27, 11.584], [8.619, 6.443, 6.14], [5.19, 9.317, 8.026], [2.451, 5.576, 8.45], [8.099, 9.102, 5.806], [5.61, 3.908, 21.007], [4.141, 7.408, 22.394], [2.845, 2.161, 22.769], [3.022, 0.585, 17.365], [5.287, 9.158, 22.82], [9.457, 5.75, 19.07], [9.156, 9.492, 18.536], [8.14, 3.91, 20.817], [7.754, 4.107, 17.599], [6.727, 5.658, 21.298], [1.476, 2.161, 21.294], [1.421, 2.05, 19.207], [3.724, 9.059, 15.572], [1.608, 5.498, 19.127], [1.478, 9.16, 21.292], [0.376, 5.99, 17.458], [0.039, 2.158, 22.821], [4.198, 0.518, 18.853], [6.765, 8.896, 19.181], [2.846, 9.163, 22.767], [2.844, 5.664, 22.768], [4.141, 0.408, 22.397], [9.07, 3.658, 18.882], [4.261, 2.582, 18.807], [2.472, 3.756, 18.619], [9.222, 7.113, 16.949], [5.567, 7.218, 16.663], [2.565, 3.539, 16.644], [5.428, 8.32, 14.871], [2.891, 7.41, 20.81], [9.568, 2.516, 15.145], [5.286, 5.657, 22.82], [1.943, 7.131, 16.893], [8.095, 5.661, 22.773], [6.956, 2.313, 19.275], [7.6, 0.371, 18.733], [0.36, 3.911, 21.008], [0.707, 10.176, 16.648], [0.362, 7.41, 21.007], [0.039, 9.16, 22.82], [9.392, 7.41, 22.4], [1.967, 3.139, 13.977], [9.218, 1.596, 18.31], [5.762, 3.871, 18.162], [5.484, 3.716, 16.258], [2.427, 9.041, 17.132], [4.14, 3.907, 22.398], [8.141, 0.41, 20.815], [0.196, 3.872, 17.657], [8.097, 2.162, 22.774], [8.142, 7.409, 20.815], [0.778, 3.352, 15.562], [6.699, 6.038, 19.084], [6.728, 2.16, 21.3], [5.872, 0.498, 17.742], [1.446, 9.305, 19.123], [4.244, 5.282, 18.393], [2.89, 0.41, 20.811], [5.613, 0.41, 21.008], [9.393, 0.408, 22.398], [0.362, 0.41, 21.004], [1.476, 5.661, 21.294], [5.023, 7.157, 18.56], [5.287, 2.159, 22.824], [6.729, 9.159, 21.297], [0.35, 0.314, 18.48], [5.615, 7.409, 21.006], [9.391, 3.909, 22.401], [8.096, 9.162, 22.772], [8.355, 7.45, 18.708], [2.888, 3.91, 20.813], [0.038, 5.66, 22.822], [9.182, 0.008, 14.813], [8.021, 4.804, 15.202], [0.378, 5.258, 15.482], [3.526, 5.422, 15.121], [2.585, 9.742, 12.308], [4.553, 1.312, 15.267], [6.603, 9.807, 14.919], [2.535, 7.082, 11.963]]}, "structure_after_r2SCAN": {"cell_angstrom": [10.5, 10.5, 28.0], "elements": "O O O O O O O O O Si O O Si Si O Si Si Si O O O O O O O Si O O O O O Si O O O O O O O O O O Si Si Si O Si O O O Si O O O Si Si O O Si Si Si O Si O Si Si O O Si O Si Si O Hf O O O O O O O Hf Hf O O O Hf Hf O Hf O O O Hf Hf O Hf O O O Hf O O O O O O Hf O O O O Hf O O Hf O Hf Hf O O O O Hf O Hf O O O O O Hf O Hf Hf O Hf Hf O Hf O Hf O O Ra Ra O Ra O Ra O O", "tags": "10010001001010111010110111011000110111100011001000000010111011111011000022212112122111212112221111111212121121222111112212211211122222122122212211111111", "positions_angstrom": [[2.261, 2.506, 10.349], [7.977, 2.748, 6.803], [0.426, 9.484, 7.385], [-0.004, 6.168, 11.838], [2.584, 2.646, 5.675], [4.185, 0.449, 6.136], [9.515, 9.741, 5.198], [1.577, 5.838, 9.764], [2.039, 4.202, 7.702], [7.746, 1.691, 7.998], [0.067, 9.559, 12.072], [6.371, 1.012, 7.542], [2.494, 1.202, 9.436], [0.568, 9.525, 5.759], [5.769, 4.046, 12.686], [5.275, 4.973, 9.613], [1.542, 5.855, 11.373], [9.56, 9.828, 8.173], [6.294, 10.074, 10.221], [1.297, 8.131, 5.261], [8.619, 6.214, 9.971], [4.024, 0.641, 9.625], [8.597, 4.931, 5.561], [8.565, 8.033, 11.827], [7.521, 1.941, 9.604], [2.16, 2.764, 12.146], [0.085, 3.268, 6.173], [5.921, 6.273, 13.806], [5.641, 5.951, 10.91], [8.351, 9.051, 7.417], [9.152, 0.88, 8.003], [5.559, 10.349, 6.794], [3.784, 2.349, 12.388], [7.9, 5.564, 12.339], [2.138, 6.81, 7.437], [1.497, 0.031, 10.032], [9.534, 9.253, 9.666], [6.206, 1.693, 11.827], [1.167, 1.399, 12.268], [9.245, 4.48, 8.145], [2.243, 1.184, 7.828], [7.773, 6.522, 7.512], [8.953, 6.477, 11.508], [3.511, 8.357, 11.868], [9.147, 3.828, 6.637], [1.614, 5.299, 5.378], [5.126, 2.892, 11.723], [8.038, 7.598, 5.176], [1.598, 0.23, 5.426], [6.657, 4.666, 8.772], [1.607, 3.85, 6.183], [4.051, 5.562, 8.695], [10.165, 6.702, 6.541], [6.602, 9.758, 5.655], [7.076, 0.873, 10.755], [1.216, 6.734, 6.102], [4.695, 8.304, 12.899], [3.757, 8.45, 18.373], [4.846, 9.746, 9.552], [2.69, 1.112, 6.258], [6.241, 5.595, 12.398], [2.027, 4.439, 11.929], [9.21, 9.389, 11.217], [4.059, 8.572, 10.333], [1.366, -0.054, 11.646], [8.066, 5.465, 8.693], [4.898, 3.533, 10.26], [8.341, 0.216, 11.551], [8.619, 6.443, 6.14], [5.19, 9.317, 8.026], [2.451, 5.576, 8.45], [8.099, 9.102, 5.806], [5.379, 3.423, 20.786], [3.91, 6.924, 22.173], [2.614, 1.677, 22.548], [2.688, 0.128, 17.287], [5.056, 8.673, 22.599], [9.243, 5.304, 18.861], [8.918, 9.012, 18.315], [7.909, 3.425, 20.596], [7.569, 3.636, 17.447], [6.496, 5.173, 21.077], [1.245, 1.676, 21.073], [1.153, 1.619, 19.002], [3.516, 8.674, 15.406], [1.373, 5.01, 18.916], [1.247, 8.675, 21.071], [0.14, 5.564, 17.23], [-0.192, 1.673, 22.6], [3.969, 0.055, 18.685], [6.516, 8.407, 18.977], [2.615, 8.678, 22.546], [2.613, 5.179, 22.547], [3.91, -0.077, 22.176], [8.918, 3.181, 18.671], [4.051, 2.126, 18.613], [2.278, 3.288, 18.4], [8.98, 6.656, 16.727], [5.405, 6.862, 16.581], [2.372, 3.025, 16.446], [5.326, 8.052, 14.837], [2.66, 6.925, 20.589], [9.477, 2.066, 14.859], [5.054, 5.173, 22.598], [1.757, 6.663, 16.718], [7.864, 5.176, 22.552], [6.715, 1.808, 19.062], [7.37, -0.107, 18.483], [0.129, 3.426, 20.787], [0.498, 9.645, 16.439], [0.13, 6.926, 20.786], [-0.192, 8.675, 22.599], [9.16, 6.925, 22.179], [1.922, 2.988, 13.832], [9.004, 1.112, 18.089], [5.579, 3.427, 17.994], [5.318, 3.285, 16.098], [2.222, 8.577, 16.936], [3.908, 3.422, 22.177], [7.91, -0.075, 20.594], [-0.024, 3.442, 17.397], [7.866, 1.677, 22.553], [7.911, 6.924, 20.594], [0.603, 2.991, 15.34], [6.454, 5.53, 18.9], [6.497, 1.675, 21.078], [5.602, 0.019, 17.563], [1.186, 8.805, 18.933], [4.016, 4.827, 18.171], [2.659, -0.075, 20.59], [5.382, -0.075, 20.786], [9.162, -0.076, 22.177], [0.131, -0.075, 20.782], [1.245, 5.176, 21.073], [4.782, 6.713, 18.43], [5.056, 1.674, 22.603], [6.498, 8.674, 21.076], [0.146, -0.167, 18.252], [5.384, 6.924, 20.785], [9.16, 3.424, 22.18], [7.865, 8.677, 22.551], [8.105, 6.966, 18.47], [2.657, 3.425, 20.592], [-0.193, 5.175, 22.601], [9.057, -0.475, 14.652], [7.797, 4.259, 15.0], [0.135, 4.872, 15.275], [3.421, 5.082, 15.069], [2.628, 9.676, 12.275], [4.148, 1.014, 15.137], [6.518, 9.499, 14.96], [2.533, 7.029, 11.916]]}, "run_times": ["melt and quench of 2 cells with the learned potential PET-MAD, 64 runs (152 atoms): 1,861 to 4,522 s each on 4 vCPUs (AMD EPYC, Intel Xeon).", "r²SCAN relaxation, 128 runs (152 atoms): 225 to 1,373 s each on 16 vCPUs (AMD EPYC, Intel Xeon).", "HSE06 single point, 4 runs (152 atoms): 377 to 443 s each on 16 vCPUs (AMD EPYC)."]}